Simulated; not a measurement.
{"fragment": "SiH2I2", "formula": "SiH2I2", "covered_by": "Me-amd*, 3 in the cell, or 1.9 a nm²", "abbreviations": {"Me-amd": "N,N'-dimethylacetamidinate, C4H9N2"}, "face": "NiSi(111)", "about": "Part of a network of reactions for the thermal atomic layer deposition of NiSi on itself. The slab was cut from the crystal at rev-vdW-DF2's lattice (a = 5.156, b = 3.364, c = 5.600 Å), and is 8.2 Å thick, with its lowest 57% of atoms held and Ni and Si outermost. In rev-vdW-DF2 it had the lowest surface energy, by only 1 to 3%, of 39 endings of 9 low-index faces that aren't polar, each in its smallest cell, at chemical potentials midway between those of the film's equilibria with its two neighbouring solids. In rev-vdW-DF2's tests of this slab with Cl, CO and an adatom, a finer k-mesh than the energies' moved an energy of adsorption by up to 0.01 eV (0.8%), a wider cell (where the site was the same) by 0.009 eV (0.7%), and more held layers by 0.03 eV (2.3%), where the percentages are of those energies' mean size.", "method": "Plane-wave PAW DFT in our DFT code. rev-vdW-DF2 made the structures and vibrations, from starts that learned potentials proposed, and r²SCAN+rVV10, optB88-vdW and RPBE are single points on those structures. optB88-vdW is close kin to rev-vdW-DF2, so their agreement shows little. RPBE has no dispersion, so it binds large fragments too weakly, to the slab and to each other. A star marks what is adsorbed. Energies are electronic, with no zero-point energy unless they say so. PET-MAD ran with D3 dispersion. The slab is Ni56Si64, with its lowest 68 atoms held, in a cell of 1.54 nm² by 27.5 Å, with a dipole correction. Its k-mesh is 2×2 shifted for structures and 3×3 shifted for energies, which are extrapolated from a Gaussian smearing of 0.2 eV. Each energy had a search for lower electronic states. rev-vdW-DF2's also tested for a magnet, and the other methods have spin only where it found one. In a bond or a structure the slab's atoms are marked (s) and the layer's (l), and z is from the slab's highest atom under the layer alone. Atoms count as bonded within 1.22 times the sum of their covalent radii plus 0.1 Å, and hollows of different stacking aren't told apart. Wavenumbers are with the slab held still, so by the reduced mass the stretch of a bond to one of its atoms is too low, by up to about half where that atom is much the lighter. The layer is held still too, so the stretch of a heavy atom's bond to one of its light atoms can be several times too low. The layer's copies are spectators, and whatever the equation names is added to them. Every structure has that same count, which stay whole on the slab but are arranged anew, and its energy is taken against the layer alone, as its own search arranged it, which needn't be the lowest way. What is added can squeeze the spectators into the rest of a small cell, which can cost more than on a wide face at this coverage. Only a metal atom that is added, bare or in a complex, may bond to spectators, and not if one of its ligands is their like. Any other bond to one counts as another species, and so as another step. Whether such a layer would form, or last at a process's temperature, isn't tested here.", "the_layer_alone_in_rev-vdW-DF2": {"copies_by_their_bonds": {"C to 1 Si; N to 1 Si (×2)": 2, "N to 1 Si (×2)": 1}}, "known_errors": ["Against 9 binding energies of H, O and small molecules on Ru, Rh and Ir, derived from measurements, the mean absolute error was 0.33 eV (29% of the mean size) in rev-vdW-DF2, 0.49 (43%) in r²SCAN+rVV10, 0.33 (29%) in optB88-vdW and 0.29 (25%) in RPBE. In rev-vdW-DF2, all of them were too strong. RPBE's error is mostly that of NH₃ and two alkanes, which it binds too weakly or not at all. In rev-vdW-DF2, 7 differences between them of over 0.2 eV (0.61 on average) were 25% off, and 100% had the right sign. So rev-vdW-DF2 missed our pass mark (0.2 eV and 25%, with differences under 50% off and 85% right in sign). Trends between faces are barely tested. No measured case had a halogen, a precursor or a large ligand, or was on Mo or a compound.", "That check is of clean faces. Among spectators only two values were checked, water's binding among O on Ru and CO's barrier to burning among O on Rh (with 0.44 of a layer, against the measured 0.5), and the mean absolute error was 0.18 eV (20% of the mean size) in rev-vdW-DF2, 0.33 (37%) in r²SCAN+rVV10, 0.18 (21%) in optB88-vdW and 0.27 (30%) in RPBE. These are too few for a pass.", "A lower arrangement may exist. A fragment that is no step's reactant has seldom had such a start.", "Of 161 random states and tops on covered faces, a search twice as long from another seed found one lower by over 0.1 eV for 29 (18%), by 1.12 eV at most, and only a higher one for 25. It found one for 1 of the 2 that had none.", "In 14 random cases with no spin in the narrower cells, VASP's r²SCAN+rVV10 gave the saddles' heights over their two ends within 0.008 eV of this program's on average (1.0% of their mean size), and 0.04 eV at worst."], "search": "The learned potential PET-MAD relaxed 112 starts, and then 80 changes to the lowest. The starts brought the free molecule down onto the layer or into a hole in it, or took its poses from the clean face, so a lower form may lie behind a barrier. Some were set aside, as it broke up (17 starts); one of the slab's atoms left its site (1 start). Another learned potential relaxed the lowest again. DFT relaxed 7 of the proposed structures.", "reaction": "SiH2I2(g) → SiH2I2*", "its_energy_eV": {"covered": {"rev-vdW-DF2": -0.66, "r²SCAN+rVV10": -0.65, "optB88-vdW": -0.82, "RPBE": 0.36, "range": "1.18 eV, 190% of their mean size (0.17 eV without RPBE)", "signs": "differ, but only by RPBE's"}, "clean": {"rev-vdW-DF2": -0.68, "r²SCAN+rVV10": -0.73, "optB88-vdW": -0.75, "RPBE": 0.23}}, "rise_from_the_clean_face_eV": {"rev-vdW-DF2": 0.02, "r²SCAN+rVV10": 0.08, "optB88-vdW": -0.07, "RPBE": 0.14, "range": "0.21 eV, of values near zero (0.15 eV without RPBE)", "signs": "differ"}, "entrance": "PET-MAD pressed the molecule through the layer onto the slab and lifted it off in several ways, and DFT relaxed only the highest point of the lowest one or two, with the height of its centre held and springs that keep its bonds from stretching far, which can raise it. A point whose layer then moved by over 0.8 Å is passed over, so the easiest way in may be lower. It lay 4.9 Å from the slab, and at -0.06 eV against the free molecule in rev-vdW-DF2. So no clear barrier over the gas was seen, but the potential may hide one further in. The layer moved by up to 0.5 Å in that relaxation, so a point further in may lie higher.", "in_rev-vdW-DF2": {"bonded": "it lies clear of the slab", "bonded_on_the_clean_face": "I to 1 Si", "bonds_to_the_slab_Å": "none, and the nearest contact is 2.96 Å", "own_bonds_Å": {"I1–Si2": 2.5, "Si2–H3": 1.48, "Si2–H4": 1.48, "Si2–I5": 2.45}, "bader_charge_e": -0.06, "bader_charges_e": {"I1": -0.54, "Si2": 2.22, "H3": -0.62, "H4": -0.62, "I5": -0.49}, "work_function_eV": {"the_layer_alone": 3.22, "with_it": 3.4}, "wavenumbers_cm-1": "13 19 31 32 41 79 134 287 362 464 622 707 820 2218 2263", "to_the_nearest_spectators_Å": ["H4–N(l) 2.47", "I5–H(l) 2.97", "I5–H(l) 3.34"], "structure_Å": "I1 0.00 0.00 5.48; Si2 -0.43 -0.77 3.14; H3 0.89 -1.07 2.53; H4 -1.17 0.32 2.47; I5 -1.80 -2.80 3.10; N(l) -2.17 2.42 1.65; H(l) -4.71 -3.08 2.60; H(l) 0.69 -4.97 3.65"}, "notes": ["Some of the clean face's values are from a cell of another width.", "SiH2I2* is bound differently on the clean face (I to 1 Si), so the two faces' values are of unlike states."], "doubts": ["Some of these results are doubtful; see the notes after them."], "notes_on_the_results": {"doubts": ["SiH2I2* has a pose 0.24 eV lower in rev-vdW-DF2 that counts as broken, though its Si–I distance is only 3.15 Å, so its energy depends on where a bond is taken to end.", "In rev-vdW-DF2 2 of 7 starts of SiH2I2* didn't stay as they were. The lowest of those became SiH2I* + I*, 0.24 eV below the given state, which may be short-lived.", "On PET-MAD 17 of 112 starts of SiH2I2* broke up, so it may split where it reaches the slab, as most of those starts put it in a ready hole in the layer. Its state is only the lowest that stayed whole.", "In rev-vdW-DF2 1 of 3 starts of SiH2I2* on the clean face didn't stay as they were. The lowest of those became SiH2I* + I*, 1.44 eV below the given state, which may be short-lived."]}, "run_times": ["a search for a fragment's layers with the learned potential PET-MAD (240 atoms): 5,788 s on 16 vCPUs (AMD EPYC).", "anneals by molecular dynamics, and relaxations with a learned potential, and not DFT (165 atoms): 123 s on one shared H100.", "relaxations with a learned potential, and not DFT, 2 runs (165 to 170 atoms): 2 to 4 s each on one shared H100.", "rev-vdW-DF2 relaxation of a slab in our DFT code, 12 runs (165 to 170 atoms): 130 to 2,680 s each on 16 vCPUs (AMD EPYC, Intel Xeon).", "rev-vdW-DF2 single point on a slab in our DFT code, with a search for lower electronic states, 6 runs (165 to 170 atoms): 77 to 2,888 s each on 16 vCPUs (AMD EPYC, Intel Xeon).", "a search for a fragment's poses with the learned potential PET-MAD (125 atoms): 638 s on 16 vCPUs (Intel Xeon).", "a search for a fragment's poses among spectators with the learned potential PET-MAD (170 atoms): 4,821 s on 16 vCPUs (Intel Xeon).", "r²SCAN+rVV10 single point on a slab in our DFT code, with a search for lower electronic states, 4 runs (165 to 170 atoms): 395 to 715 s each on 16 vCPUs (AMD EPYC, Intel Xeon).", "optB88-vdW single point on a slab in our DFT code, with a search for lower electronic states, 4 runs (165 to 170 atoms): 149 to 265 s each on 16 vCPUs (AMD EPYC, Intel Xeon).", "RPBE single point on a slab in our DFT code, with a search for lower electronic states, 4 runs (165 to 170 atoms): 66 to 126 s each on 16 vCPUs (AMD EPYC).", "rev-vdW-DF2 force constants of an adsorbate by finite differences in our DFT code (170 atoms): 666 s on 16 vCPUs (AMD EPYC).", "rev-vdW-DF2 relaxation with a molecule's height held in our DFT code, with the learned potential PET-MAD choosing the steps, 2 runs (170 atoms): 170 to 989 s each on 16 vCPUs (AMD EPYC, Intel Xeon)."]}